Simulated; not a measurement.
{"property": "adsorption energy", "adsorbate": "Cl2", "adsorbate_name": "chlorine", "adsorbate_formula": "Cl2", "surface": "bare RuAl(110)", "series": ["Adsorption of the halogens on bare RuAl(110), changing the halogen", "Adsorption of chlorinating gases on bare RuAl(110), changing the gas", "Adsorption of Cl2 on bare silicides and aluminides, changing the compound"], "definition": "The energy of the slab with one adsorbate, less those of the relaxed clean slab and the free adsorbate, so that a negative one means binding. It has no zero-point, thermal or spin–orbit term.", "method": "Plane-wave PAW DFT, with a dipole correction and Gaussian smearing of 0.2 eV, extrapolated to none. r²SCAN+rVV10 relaxed the slabs at a cutoff of 570 eV with a shifted 2×2 mesh, and their energies are single points with a Γ-centred 3×3 mesh. rev-vdW-DF2, vdW-DF2 and RPBE each relaxed the lowest structure and its references again, with no search of its own (so a looser form may be lower in it) and with the slab scaled to its own lattice, at 510 eV (570 for vdW-DF2). The free adsorbate is in a box, at Γ with 0.01 eV of smearing. The DFT code's cutoffs are the middle of a smooth edge, and its single points have its search for lower electronic states. The slab's runs have no spin, though r²SCAN+rVV10 would lower the clean one's free energy at this smearing by 0.04 eV by making it magnetic, which is probably an artefact.", "slab": "The slab was cut from the bulk crystal, with 4 atomic layers. The lowest 2 are held at the bulk's places. Its cell has 32 Ru and 32 Al, and one adsorbate on one side, which is 1.00 per nm².", "search": "The learned potential PET-MAD with D3 and another learned potential proposed poses from 208 starts and 24 further moves. DFT took a few steps in 6 trials, and went on to relax 4. The search was for the whole molecule, and didn't look for its reactions, whose products may lie much lower. Starts were put in contact, so a barrier may lie between the gas and a structure here.", "known_errors": "Against 21 measured energies of atoms, CH₃, CO and NO on late transition metals, most at a higher coverage than ours, r²SCAN+rVV10 failed our check. It missed them by 0.55 eV on average (23% of their mean), always binding too strongly, and changes between like cases by 0.14 eV (38%). The other methods' errors in the energies were 20% in rev-vdW-DF2, 8% in vdW-DF2 and 8% in RPBE. For CO and NO alone r²SCAN+rVV10's error was 51%, and it put CO on another site on 4 of 5 metals where it is measured on top. None of those adsorbates had Cl. Against the RPA on its own structures, on Cu, Ru, Mo and TiN, r²SCAN+rVV10 bound molecules more strongly by 0.42 eV on average (44%, in 38 cases), and atoms and radicals by 0.45 eV (12%, in 17). rev-vdW-DF2 did so by 21% and 13%. In 70 random cases, two searches that were at least as thorough as this one differed by over 0.05 eV in five (by up to 1.2 eV, or about 50%), and in a sixth only one of them found a minimum with the molecule whole. So a lower structure is missed in a few per cent or more. In 25 cases, 1.3 to 2 times the area moved the energy by 0.02 eV on average (1%), and 0.19 at most. On ten metallic faces two more held layers moved CO's and O's energies by 0.06 eV on average (2%), and by 0.13 at most.", "outcome": "No start stayed whole when DFT relaxed it, even one that began with no bond to the surface, so there is no value for the whole adsorbate. The rest is for the lowest product of those starts or of the same at other sites, which needn't be the lowest that there is.", "energy_of_that_product_eV": {"r²SCAN+rVV10": -5.12, "rev-vdW-DF2": -4.66, "vdW-DF2": -4.09, "RPBE": -3.82}, "agreement": "The 4 functionals agree on the sign. They span 1.30 eV, or 25% of r²SCAN+rVV10's value.", "in_r²SCAN+rVV10": {"geometry": {"about": "A bond here is a distance within 0.4 Å of the sum of two covalent radii, or 0.3 Å with H.", "binding": "It is split into 2 × Cl (bonded to the surface's Al and Ru). Within the adsorbate 1 Cl–Cl bond opened.", "bonds_to_the_surface": {"adsorbate Cl to surface Ru": {"ang": [2.46, 2.46, 2.51, 2.51], "bond_index_ICOBI": [0.27, 0.27, 0.24, 0.24]}, "adsorbate Cl to surface Al": {"ang": [2.38, 2.38], "bond_index_ICOBI": [0.48, 0.48]}}, "height_of_its_lowest_Cl_over_the_outermost_Al_and_Ru_ang": 1.88, "largest_move_in_the_slab_but_for_H_ang": {"Al": 0.12}, "shortest_distance_to_its_periodic_images_ang": 6.59}, "rVV10's_term_within_the_whole_eV": -0.31, "bader_charges_e": {"net_on_the_adsorbate's_atoms": -1.33, "at_its_closest_bonds_before_and_after": {"surface Ru": [-1.84, -1.59], "adsorbate Cl": [0.0, -0.67], "surface Al": [1.72, 1.99]}}, "dipole_of_the_free_adsorbate_debye": 0.0, "work_function_clean_and_covered_eV": [4.82, 4.92], "d_band_centre_of_the_clean_site_from_the_fermi_level_eV": {"Ru": -0.92}, "other_relaxed_structures": [{"binding": "It is split into Cl (bonded to the surface's Al and Ru) and Cl (bonded to the surface's Ru). Within the adsorbate 1 Cl–Cl bond opened.", "energy_from_the_same_zero_eV": -5.11}], "structure": {"about": "In Å, from the slab's nearest atom, with z along the outward normal.", "cell_ang": [[11.907, 0.0, 0.0], [-5.954, 8.42, 0.0], [0.0, 0.0, 23.0]], "adsorbate": ["Cl -0.07 1.42 1.90", "Cl -2.92 -1.19 1.90"], "nearest_atoms_of_the_slab": ["Al 0.00 0.00 0.00", "Al -2.99 0.23 0.00", "Ru -1.48 2.29 0.08", "Ru -1.51 -2.05 0.08", "Ru 1.46 2.23 0.09", "Ru -4.45 -2.00 0.09", "Al 0.02 4.39 -0.03", "Al -3.00 -4.16 -0.03", "Al 2.96 0.09 0.03", "Al -5.94 0.14 0.03"]}}, "as_the_other_functionals_relaxed_it": {"rev-vdW-DF2": {"lattice_longer_by_percent": 0.5, "bond_from_its_Cl_to_Ru_ang": 2.48}, "vdW-DF2": {"lattice_longer_by_percent": 2.7, "bond_from_its_Cl_to_Ru_ang": 2.63}, "RPBE": {"lattice_longer_by_percent": 1.5, "bond_from_its_Cl_to_Ru_ang": 2.52}}, "orbital_levels_from_the_vacuum_eV": {"about": "An empty level within 1.2 eV of the vacuum is left out.", "r²SCAN+rVV10": {"free_adsorbate": {"highest_filled": -7.58, "lowest_empty": -4.12}}}, "runs_below": "They are those on the slab with its adsorbate, and any that ran out of memory. The references' had like inputs, and are left out with their warnings. The first steps were stopped after six on purpose, which the DFT code can call a failure.", "run_times": ["relaxations with a learned potential, and not DFT (66 atoms): 13 s on one shared H100.", "search for poses with the learned potential PET-MAD-S 1.6.0 and D3 (66 atoms): 286 s on 16 vCPUs (AMD EPYC).", "r²SCAN+rVV10 first steps from several poses in the DFT code, 2 runs (66 atoms): 119 to 366 s each on 8 vCPUs (AMD EPYC, Intel Xeon).", "r²SCAN+rVV10 relaxation, 3 runs (66 atoms): 30 to 790 s each on 8 vCPUs (AMD EPYC, Intel Xeon).", "r²SCAN+rVV10 single point, 2 runs (66 atoms): 145 to 353 s each on 8 vCPUs (AMD EPYC).", "rev-vdW-DF2 relaxation (66 atoms): 111 s on 8 vCPUs (Intel Xeon).", "rev-vdW-DF2 single point (66 atoms): 63 s on 8 vCPUs (Intel Xeon).", "vdW-DF2 relaxation (66 atoms): 234 s on 8 vCPUs (Intel Xeon).", "vdW-DF2 single point (66 atoms): 45 s on 8 vCPUs (AMD EPYC).", "RPBE relaxation (66 atoms): 53 s on 8 vCPUs (Intel Xeon).", "RPBE single point (66 atoms): 40 s on 8 vCPUs (AMD EPYC)."]}